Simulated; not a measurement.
{"formula": "Sr2AlGe2", "space_group": "C2/m", "property": "orbital make-up of the electronic states", "method": {"name": "r²SCAN, with Löwdin's projections of the states", "program": "our DFT code", "known_error": "In our tests on 61 crystals, our DFT code and VASP agreed within 0.05 eV on a centre and 1 point on a share nine times in ten, but another choice of orbitals often changes a share by 10 to 60% of itself, and typically moves a centre by 0.1 eV, or by 0.3 for an early metal's d and 0.7 for a metal's p."}, "notes": ["Our DFT code projects the states on free atoms' orbitals, made orthogonal by Löwdin's method, and our own script averages over energy, so counts and shares are approximate.", "A shell's centre is the mean energy of the middle 80% of its filled states, over all its element's atoms, and its marks are the means around their 10% and 90% points. Its count includes its share of the bonds, so a formally empty shell has one too.", "Energies are from the Fermi level, and states are counted down to −17 eV. A shell may have gaps between its marks, so its centre is a mean and needn't be a level. Weight in a distant band can pull a mark far out, and the centre too.", "Densities of states are of both spins, and are converged to about 5%, except beside narrow peaks and in dips. Those at the Fermi level are averaged over about 0.1 eV, so beside a steep edge they take in its tail.", "The rest of the states lies in shells that aren't named, such as most elements' outer s, or in no orbital, as between the atoms. Most metals' empty p shells aren't projected on, so their neighbours' counts and shares take in part of that weight.", "The empty d shell of Sr is projected on for the shares, and not for the counts.", "The d shell of Sr is wide enough to take in part of the neighbours' states, so its weight at the Fermi level can be too high."], "values": {"filled_shells": {"Al 3p": {"electrons_per_atom": 2.5, "centre_eV": -2.83, "lower_mark_eV": -8.6, "upper_mark_eV": -0.4}, "Ge 4s": {"electrons_per_atom": 1.5, "centre_eV": -8.56, "lower_mark_eV": -10.4, "upper_mark_eV": -4.4}, "Ge 4p": {"electrons_per_atom": 3.5, "centre_eV": -2.42, "lower_mark_eV": -5.4, "upper_mark_eV": -0.8}}, "states_at_the_fermi_level_per_eV_per_atom": 0.4, "mean_states_per_eV_per_atom_in_ranges_from_the_fermi_level": {"−1.5 to 0 eV": 0.42, "−0.3 to 0 eV": 0.4, "0 to 0.3 eV": 0.43, "0 to 1.5 eV": 0.43}, "shares_at_the_fermi_level_percent": {"Sr 4d": 39, "Ge 4p": 31, "Al 3p": 17, "Ge 4s": 4, "the rest": 9}, "states_at_the_fermi_level_per_eV_per_atom_of_its_element": {"Sr 4d": 0.4, "Al 3p": 0.35, "Ge 4s": 0.036, "Ge 4p": 0.31}}, "structure": {"cell": {"a": 11.881, "b": 4.522, "c": 11.072, "beta": 114.08}, "sites": [["Sr", "4i", 0.1053, 0, 0.4112], ["Sr", "4i", 0.2853, 0, 0.8472], ["Al", "4i", 0.4427, 0, 0.1874], ["Ge", "4i", 0.0423, 0, 0.915], ["Ge", "4i", 0.3895, 0, 0.3835]], "relaxed_in": "r²SCAN", "starting_structure": "a calculated one from the Alexandria database"}, "ground_state": {"method": "r²SCAN", "program": "our DFT code", "energy_above_hull_meV_per_atom": 72, "magnetic_order": "none"}, "notes_on_the_results": {"notes": ["Within 1.5 eV of the Fermi level the density of states, per eV and atom and averaged over about 0.1 eV, is highest (0.59) at +1.15 eV. Within 1.5 eV of the Fermi level it is lowest (0.26) at −0.75 eV."]}, "run_times": {"this_property": ["Our DFT code, r²SCAN single point with density of states, 2 runs (10 atoms, 9×9×9 k-mesh, 16×16×16 k-mesh for the density of states): 1.9 min each on 16 vCPUs (AMD EPYC).", "Of these, the runs added for the analysis of the shells (methods run: r²SCAN) used 30 vCPU-minutes.", "Of these, the runs added for the analysis of the Fermi level (methods run: r²SCAN) used 31 vCPU-minutes.", "A calculation may also rest on runs that weren't added for it."]}}